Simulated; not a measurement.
{"formula": "Mn2Mo3O8", "space_group": "P6_3mc", "property": "orbital make-up of the electronic states", "method": {"name": "r²SCAN+U (U = 1.7 eV on Mn and 2.7 eV on Mo), with Löwdin's projections of the states", "program": "our DFT code", "known_error": "In our tests on eleven compounds of Cr to Ni, VASP's U, which acts on other orbitals than our DFT code's, gave the d states 1 to 9 points more of the valence edge, in one made the lowest empty state another band's, and moved the d states' centre up by up to 0.4 eV and the anion's p down by up to 0.6 in the five where those were compared, while another choice of orbitals often changes a share by 10 to 60% of itself."}, "notes": ["Our DFT code projects the states on free atoms' orbitals, made orthogonal by Löwdin's method, and our own script averages over energy, so counts and shares are approximate.", "A shell's centre is the mean energy of the middle 80% of its filled states, over all its element's atoms, and its marks are the means around their 10% and 90% points. Its count includes its share of the bonds, so a formally empty shell has one too.", "What a shell has below the lowest energy that is counted, as in the 2s bands of N, O and F, is left out, so its count can be short.", "Energies are from the valence-band top, and states are counted down to −12 eV. A shell may have gaps between its marks, so its centre is a mean and needn't be a level. Weight in a distant band can pull a mark far out, and the centre too.", "The U lowers the filled states of the shell that it acts on and raises the empty ones, so these figures depend on its size.", "The shares of the highest filled and the lowest empty state are means over any states that are degenerate with them. Those within 0.3 eV can differ, since a flatter band nearby can outweigh that state.", "The rest of the states lies in shells that aren't named, such as most elements' outer s, or in no orbital, as between the atoms. Most metals' empty p shells aren't projected on, so their neighbours' counts and shares take in part of that weight.", "The remaining notes are on the crystal's structure and ground state.", "In our tests on oxides, the gap in r²SCAN with a U missed measured ones by 0.5 eV on average, and was about as often too wide as too narrow.", "r²SCAN+U can choose the wrong magnetic order, or give one to a crystal that really has none.", "A U works against bonds between atoms of Mo or W, and favours moments in their place: in our tests with r²SCAN, it removed the pairs of MoO₂'s measured structure, and took the real La₂Mo₂O₇ from 9 to 67 meV per atom above the hull. This crystal has such bonds, so its energy above the hull is probably too high."], "caution": "The crystal's structure or ground state is in some doubt; see the notes after the results.", "values": {"filled_shells": {"Mn 3d": {"electrons_per_atom": 5.2, "centre_eV": -2.47, "lower_mark_eV": -5.2, "upper_mark_eV": -0.5}, "Mo 4d": {"electrons_per_atom": 3.9, "centre_eV": -3.72, "lower_mark_eV": -6.6, "upper_mark_eV": -0.4}, "O 2p": {"electrons_per_atom": 4.9, "centre_eV": -4.19, "lower_mark_eV": -6.3, "upper_mark_eV": -1.8}}, "shares_within_0.3_eV_of_the_valence_band_top_percent": {"Mn 3d": 35, "O 2p": 33, "Mo 4d": 28, "the rest": 5}, "shares_within_0.3_eV_of_the_conduction_band_bottom_percent": {"Mo 4d": 63, "O 2p": 29, "Mn 3d": 2, "the rest": 6}, "shares_of_the_highest_filled_state_percent": {"Mn 3d": 36, "O 2p": 35, "Mo 4d": 26, "the rest": 4}, "shares_of_the_lowest_empty_state_percent": {"Mo 4d": 60, "O 2p": 31, "Mn 3d": 2, "the rest": 7}}, "structure": {"cell": {"a": 5.798, "c": 10.303}, "sites": [["Mn", "2b", "1/3", "2/3", 0], ["Mn", "2b", "1/3", "2/3", 0.4381], ["Mo", "6c", 0.1453, 0.8547, 0.702], ["O", "2a", 0, 0, 0.0637], ["O", "2b", "1/3", "2/3", 0.8031], ["O", "6c", 0.1644, 0.8356, 0.3159], ["O", "6c", 0.4876, 0.5124, 0.5929]], "relaxed_in": "r²SCAN+U (U = 1.7 eV on Mn and 2.7 eV on Mo)", "starting_structure": "a measured one from the Crystallography Open Database"}, "ground_state": {"method": "r²SCAN+U", "program": "our DFT code", "energy_above_hull_meV_per_atom": 72, "magnetic_order": "antiferromagnetic"}, "notes_on_the_results": {"notes": ["The remaining notes are on the crystal's structure and ground state.", "Started from a learned potential's guess instead, DFT relaxes the crystal into another form, with space group P6_3mc and 12.45 Å³ per atom, which is 16 meV per atom lower, and which the energy above the hull doesn't count."]}, "run_times": {"this_property": ["Our DFT code, r²SCAN+U single point with density of states (26 atoms, 75 k-points, 726-point k-mesh for the density of states, spin-polarised): 88 s on 16 vCPUs (AMD EPYC)."]}}